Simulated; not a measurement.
{"step": "AlH(acac)* → AlH* + acac*", "abbreviations": {"acac": "acetylacetonate, C5H7O2"}, "face": "Ni₂Al₃(10-11)", "about": "Part of a network of reactions for the thermal atomic layer deposition of Ni2Al3 on itself. The slab was cut from the crystal at rev-vdW-DF2's lattice (a = 4.023, c = 4.895 Å), and is 8.5 Å thick, with its lowest 56% of atoms held and Al outermost. In rev-vdW-DF2 it had the lowest surface energy of 27 endings of 9 low-index faces that aren't polar, each in its smallest cell, at chemical potentials midway between those of the film's equilibria with its two neighbouring solids. In rev-vdW-DF2's tests of this slab with Cl, CO and an adatom, a finer k-mesh than the energies' moved an energy of adsorption by up to 0.01 eV (0.9%), a wider cell (where the site was the same) by 0.01 eV (0.9%), and more held layers by 0.04 eV (2.9%), where the percentages are of those energies' mean size.", "method": "Plane-wave PAW DFT in our DFT code. rev-vdW-DF2 made the structures and vibrations, from starts that learned potentials proposed, and r²SCAN+rVV10, optB88-vdW and RPBE are single points on those structures. optB88-vdW is close kin to rev-vdW-DF2, so their agreement shows little, and RPBE has no dispersion, so it binds large fragments too weakly. A star marks what is adsorbed. Each fragment is alone in its cell on a clean face, where a film that grows is crowded and rough. Energies are electronic, with no zero-point energy unless they say so. The slab is Al60Ni30, with its lowest 50 atoms held, in a cell of 1.21 nm² by 27.5 Å, with a dipole correction. Its k-mesh is 2×2 shifted for structures and 3×3 for energies, which are extrapolated from a Gaussian smearing of 0.2 eV. Each energy had a search for lower electronic states. rev-vdW-DF2's also tested for a magnet, and the other methods have spin only where it found one. Wavenumbers are with the slab held still, so by the reduced mass the stretch of a bond to one of its atoms is too low, by up to about half where that atom is much the lighter. Reactants and products are each at their lowest found, and apart, from runs that aren't among those timed here. Atoms count as bonded within 1.22 times the sum of their covalent radii plus 0.1 Å, and hollows of different stacking aren't told apart.", "search": "The learned potential PET-MAD began 32 scans, and refined the lowest, which it also tried at 24 other places. Another learned potential climbed from 32 copies of the lowest tops. DFT tried 1 of the lowest paths, and a lower one may exist. Moves between sites and conformers are taken to be faster than the step. One calculator jumped between all these structures, which is the likely cause of any warning on its trajectory's energy.", "known_errors": ["Against 15 barriers of small molecules on Ru, Rh, Ir and NiAl, derived from measurements (three are those of functionals that match molecular beams, one of them RPBE), the mean absolute error was 0.41 eV (46% of the mean size) in rev-vdW-DF2, 0.50 (55%) in r²SCAN+rVV10, 0.35 (39%) in optB88-vdW and 0.16 (18%) in RPBE. On average rev-vdW-DF2 put the 7 from the gas 0.56 eV (77%) too low, the 5 splittings on the surface 0.29 eV (31%) too low and the 3 recombinations 0.28 eV (22%) too high. In rev-vdW-DF2, 29 differences between them of over 0.2 eV (0.87 on average) were 58% off, and 86% had the right sign. So rev-vdW-DF2 missed our pass mark (0.2 eV and 25%, with differences under 50% off and 85% right in sign). RPBE met it. Trends between faces are barely tested. No measured case had a halogen, a precursor or a large ligand, or was on Mo or a silicide.", "In all 26 whole reactions that were checked against tabulated enthalpies (of metal halides, carbonyls and RuO₄), all four methods put the way from the gaseous precursor to the film too far uphill, by a mean 1.6 to 1.9 eV a molecule (47% to 57% of the mean size). Their spread doesn't show this error, and how it's shared among the steps is unknown.", "A random 162 steps were searched again on PET-MAD alone, about three times as hard and from another seed. In rev-vdW-DF2 its top was over 0.1 eV lower (about 14% of a typical barrier) in 24, and that much higher in 11. Only 10 of the lower ones were converged saddles that lead to the products, and those were at most 0.5 eV lower.", "As a test of the program alone, VASP made r²SCAN+rVV10 single points on the same structures for 1099 steps of smaller fragments without spin. Its barriers differed from our DFT code's by a mean 0.004 eV (0.6% of their mean size), and by at most 0.03."], "outcome": "The top is a saddle that was converged on DFT's forces, with a negative curvature along its mode. DFT relaxations from its two sides gave the structures before and after it. Those could stop at 0.05 eV/Å, so either may be a shelf and no true minimum.", "top_above_the_reactants_eV": {"rev-vdW-DF2": 1.01, "r²SCAN+rVV10": 1.14, "optB88-vdW": 1.05, "RPBE": 1.08, "range": "0.13 eV, 12% of their mean size (0.13 eV without RPBE)"}, "reaction_energy_eV": {"rev-vdW-DF2": 0.18, "r²SCAN+rVV10": 0.1, "optB88-vdW": 0.21, "RPBE": 0.14, "range": "0.11 eV, 70% of their mean size (0.11 eV without RPBE)", "signs": "agree"}, "rates": {"about": "By transition-state theory, at kT/h over the highest in free energy of the top and the two sides, with no tunnelling, diffusion or count of equivalent paths. Where two fragments meet, a constant is per site, and is to be multiplied by both coverages. The adsorbate's atoms vibrate harmonically on a rigid slab, with imaginary modes and those under 50 cm⁻¹ raised to that, which understates the entropy of what is loosely bound.", "°C": [200, 300, 400], "forward": {"rev-vdW-DF2_zero_point_change_to_the_top_eV": -0.05, "rev-vdW-DF2_prefactor_over_the_top_at_300_°C_per_s": "1.5e+13", "log10_rate_constant_per_s": {"rev-vdW-DF2": [2.9, 4.7, 6.0], "r²SCAN+rVV10": [1.5, 3.6, 5.1], "optB88-vdW": [2.5, 4.4, 5.7], "RPBE": [2.1, 4.1, 5.5], "range": [1.4, 1.1, 0.9], "range_without_RPBE": [1.4, 1.1, 0.9]}}, "backward": {"rev-vdW-DF2_zero_point_change_to_the_top_eV": -0.01, "rev-vdW-DF2_prefactor_over_the_top_at_300_°C_per_s": "5.0e+12", "log10_rate_constant_per_s": {"rev-vdW-DF2": [3.9, 5.5, 6.5], "r²SCAN+rVV10": [1.7, 3.7, 5.0], "optB88-vdW": [3.8, 5.4, 6.5], "RPBE": [2.7, 4.5, 5.7], "range": [2.2, 1.8, 1.5], "range_without_RPBE": [2.2, 1.8, 1.5]}}}, "in_rev-vdW-DF2": {"apart": {"AlH(acac)*": "Al to 2 Al; O to 1 Al (×2); C to 1 Al", "AlH*": "Al to 4 Al", "acac*": "O to 1 Al; C to 1 Al (×2); O to 2 Al"}, "along_the_path": {"before": {"eV_against_the_top_on_the_structures_mesh": -0.6, "parting_Al1–O7_Å": 1.87, "bonded": "Al to 2 Al; C to 1 Al; O to 1 Al (×2)"}, "top": {"eV_against_the_top_on_the_structures_mesh": 0.0, "parting_Al1–O7_Å": 2.0, "bonded": "Al to 4 Al; C to 1 Al (×2); O to 2 Al; O to 1 Al"}, "after": {"eV_against_the_top_on_the_structures_mesh": -0.77, "parting_Al1–O7_Å": 4.97, "bonded": "Al to 4 Al; C to 1 Al (×2); O to 2 Al; O to 1 Al"}}, "at_the_top": {"bonds_to_the_slab_Å": {"Al1–Al(s)": [2.69, 2.77, 2.89, 3.03], "C6–Al(s)": [2.1], "O7–Al(s)": [1.86, 2.37], "C8–Al(s)": [2.45], "O15–Al(s)": [1.87]}, "own_bonds_Å": {"C2–C6": 1.52, "Al1–O7": 2.0, "C6–O7": 1.5, "C6–C8": 1.51, "C8–C10": 1.39, "C10–C11": 1.49, "C10–O15": 1.33, "Al1–H16": 1.6}, "bader_charge_e": -2.07, "bader_charges_e": {"Al1": 1.2, "C2": 0.02, "C6": -0.16, "O7": -1.47, "C8": -0.3, "C10": 0.6, "C11": 0.02, "O15": -1.36}, "work_function_eV": {"clean": 3.87, "with_it": 3.81}, "largest_move_of_a_slab_atom_Å": 0.48, "wavenumbers_cm-1": "100i 82 100 114 136 165 176 184 218 228 265 283 287 339 409 442 466 475 511 569 596 715 731 817 883 935 978 996 1000 1064 1124 1178 1316 1343 1348 1402 1412 1418 1432 1504 1816 2891 2905 2966 2970 2989 3039 3048", "structure_Å": "Al1 0.00 0.00 2.13; C2 -0.84 -3.50 2.94; H3 -0.65 -2.81 3.78; H4 -1.89 -3.39 2.62; H5 -0.71 -4.53 3.30; C6 0.11 -3.23 1.78; O7 -0.12 -1.82 1.31; C8 1.55 -3.35 2.22; H9 1.77 -4.28 2.76; C10 2.43 -2.30 2.45; C11 3.68 -2.47 3.26; H12 3.79 -3.49 3.65; H13 4.56 -2.22 2.63; H14 3.67 -1.75 4.09; O15 2.30 -1.10 1.90; H16 0.03 -0.24 3.71; Al(s) -1.25 -1.56 -0.14; Al(s) -1.63 1.05 0.26; Al(s) 1.77 -1.05 0.10; Al(s) 1.09 1.68 0.23; Al(s) -0.26 -4.38 0.07; Al(s) 2.53 -3.87 0.04"}}, "run_times": ["a search for a fragment's poses with the learned potential PET-MAD (106 atoms): 903 s on 16 vCPUs (AMD EPYC).", "a search for a step's saddles with the learned potential PET-MAD (106 atoms): 1,647 s on 16 vCPUs (Intel Xeon).", "rev-vdW-DF2 search for a saddle and its ends in our DFT code, with the learned potential PET-MAD choosing the steps (106 atoms): 831 s on 16 vCPUs (AMD EPYC).", "rev-vdW-DF2 relaxation of a slab in our DFT code (90 atoms): 31 s on 16 vCPUs (AMD EPYC).", "rev-vdW-DF2 single point on a slab in our DFT code, with a search for lower electronic states, 3 runs (90 to 106 atoms): 22 to 587 s each on 16 vCPUs (AMD EPYC, Intel Xeon).", "r²SCAN+rVV10 single point on a slab in our DFT code, with a search for lower electronic states, 2 runs (90 to 106 atoms): 209 to 473 s each on 16 vCPUs (Intel Xeon).", "optB88-vdW single point on a slab in our DFT code, with a search for lower electronic states, 2 runs (90 to 106 atoms): 111 to 123 s each on 16 vCPUs (Intel Xeon).", "RPBE single point on a slab in our DFT code, with a search for lower electronic states, 2 runs (90 to 106 atoms): 139 to 205 s each on 16 vCPUs (Intel Xeon).", "searches for saddles and their ends with a learned potential, and not DFT (106 atoms): 12 s on one shared H100.", "rev-vdW-DF2 force constants of an adsorbate by finite differences in our DFT code, 3 runs (106 atoms): 486 to 718 s each on 16 vCPUs (AMD EPYC, Intel Xeon)."]}